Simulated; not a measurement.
{"formula": "C14H14MnN4O4", "space_group": "Iba2", "property": "magnetic ordering temperature, exchange couplings and magnons", "method": {"name": "r²SCAN+rVV10 fit to collinear orders' energies, with a classical Monte Carlo", "program": "The DFT code and UppASD 6.0.2", "known_error": "On insulators in our tests, it came within a quarter of the measured ordering temperature for 8 of 17, and was mostly too high."}, "notes": ["These values belong to the calculated collinear order, which may well not be the real one, and another order would have others.", "The couplings are from the energies of collinear orders, with the relaxed crystal held. 10 runs were made, in cells of up to 148 atoms. The k-meshes have 8 to 24 points.", "The magnons are from linear spin-wave theory without anisotropy.", "The Curie–Weiss temperature is much rougher than an ordering temperature, and can have the wrong sign where couplings compete.", "A coupling's neighbours are the number of such pairs that an atom of its first site has, on average.", "With the same couplings, quantum spins S would have mean-field and Curie–Weiss temperatures (S + 1)/S times as large as these classical ones.", "For Cr, Mn, Fe and Ni, r²SCAN's couplings are about 1.2 to 2.2 times too strong (judging by Alaei et al., arXiv:2504.15764). Classical spins order too low, which partly hides that in the temperature.", "The remaining notes are on the crystal's structure and ground state.", "Without a U, the gap in r²SCAN+rVV10 of a compound with moments on an open d shell can be several times too narrow.", "r²SCAN+rVV10 can choose the wrong magnetic order, or give one to a crystal that really has none."], "caution": "Some of these results are doubtful; see the notes after them.", "structure": {"cell": {"a": 11.897, "b": 17.452, "c": 6.619}, "sites": [["Mn", "4a", 0, 0, -0.0039], ["C", "8c", 0.0407, 0.2778, 0.0338], ["C", "8c", 0.0566, 0.356, 0.032], ["C", "8c", 0.0961, 0.1465, 0.1162], ["C", "8c", 0.1214, 0.2285, 0.1164], ["C", "8c", 0.1543, 0.3883, 0.1158], ["C", "8c", 0.2206, 0.2601, 0.1937], ["C", "8c", 0.2371, 0.3386, 0.1936], ["O", "8c", 0.0199, 0.1196, 0.0045], ["O", "8c", 0.119, 0.0244, 0.2509], ["N", "8c", 0.1552, 0.0991, 0.2339], ["N", "8c", 0.1675, 0.4663, 0.1271], ["H", "8c", 0.0357, 0.2534, 0.4726], ["H", "8c", -0.0073, 0.3932, 0.9683], ["H", "8c", 0.1294, 0.503, 0.5173], ["H", "8c", 0.1974, 0.1194, 0.3558], ["H", "8c", 0.1848, 0.1375, 0.7507], ["H", "8c", 0.2127, 0.2765, 0.7501], ["H", "8c", 0.2461, 0.4853, 0.1645]], "relaxed_in": "r²SCAN+rVV10", "starting_structure": "a measured one from the Crystallography Open Database"}, "values": {"neel_temperature_K": null, "mean_field_temperature_K": 30, "curie_weiss_temperature_K": -31, "model_keeps_the_order": true, "magnon_bandwidth_meV": 3.0, "fastest_magnon_speed_km_per_s": 1.5, "slowest_magnon_speed_km_per_s": 0.12, "mean_spins_with_what_they_induce_μB": {"Mn": 5.0}, "chief_couplings": [{"pair": "Mn–Mn", "distance_Å": 3.31, "neighbours": 2, "spins": "opposed", "J_meV": -3.94}, {"pair": "Mn–Mn", "distance_Å": 6.62, "neighbours": 2, "spins": "parallel", "J_meV": -0.08}, {"pair": "Mn–Mn", "distance_Å": 10.56, "neighbours": 4, "spins": "opposed", "J_meV": 0.0}]}, "ground_state": {"method": "r²SCAN+rVV10", "program": "dft", "energy_above_hull_meV_per_atom": 244, "magnetic_order": "antiferromagnetic"}, "notes_on_the_results": {"notes": ["They are fitted to E = −Σ J e·e over pairs of unit vectors, so a positive J favours parallel spins. There are 3 couplings, out to 10.6 Å, which take in those of longer bonds. The fit misses the energies by 0.00 meV per spin, where those energies span 7.9 meV per spin.", "All of one atom's couplings add up to: Mn +7.75 meV. In such a sum each counts as positive where it favours this order. In the model, parallel spins lie 7.9 meV per spin above this order, with the structure held.", "In the model this order is stable against every small turn, so no spiral, canting or other order lies lower.", "In a classical Monte Carlo (UppASD) it orders at 1.9 K, against 30 K in mean field. Its couplings of over a twentieth of the strongest join the spins only into chains. The Monte Carlo's figure then rests on what little holds the order together, and on the shape of the sample that was simulated, so it isn't given as a value. Whether and where the real crystal orders would also depend on quantum fluctuations and on the anisotropy, which is left out.", "The remaining notes are on the crystal's structure and ground state.", "Its volume ends 6% smaller than in the measured structure from which it began. The calculation leaves out thermal and zero-point expansion."]}, "run_times": {"this_property": ["r²SCAN+rVV10 single point, 10 runs (spin-polarised): from 16 s (74 atoms, 24 k-points) to 94 s (148 atoms, 9 k-points) on 16 vCPUs, summing to 6.4 min.", "UppASD, classical Heisenberg Monte Carlo temperature scan with the model's ground state and spin waves (2 spins and 8 couplings per cell, supercells of some thousands of spins): 27 s on 16 vCPUs (AMD EPYC).", "Together these used 1.8 vCPU-hours."]}}